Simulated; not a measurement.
{"formula": "AgPdRhO4", "space_group": "Imma", "property": "phonon spectrum", "method": {"name": "harmonic phonons by finite displacements in r²SCAN", "program": "The DFT code for the forces and phonopy 4.13 for the interpolation, with our own scripts for the force constants and sums", "known_error": "In our tests of r²SCAN on insulators without moments, the highest optical frequency at Γ, without any longitudinal shift, was typically 1.3% from the measured one (91 crystals) and the entropy at 298 K 1.2% (62), with nine in ten within about 6 and 4%, but one soft polar mode was 30% too low."}, "notes": ["The force constants are from frozen waves at 5 distinct wavevectors, on a superlattice that is at least 12 Å across.", "The sums over the modes are given whether or not the crystal survives to each temperature, and leave out anharmonicity and thermal expansion.", "An instability between the calculated wavevectors could be missed, as could a weak one to a uniform strain.", "The Debye temperature is that of a Debye spectrum with the same mean frequency, and can lie far from the usual one, which rests on the sound waves.", "The dispersion's lines are in the reciprocal axes of the conventional cell, and run from Γ up to the wave that doubles the primitive cell. A point with * is interpolated, which is least sure for the lowest branches, and can make a real mode imaginary. Without the LO–TO splitting, its longitudinal modes may be too low at ζ = 0, and any interpolated point is less sure.", "Wavevectors q are in the reciprocal axes of the conventional cell.", "The remaining notes are on the crystal's structure and ground state.", "r²SCAN puts Cu's and Ag's filled d levels too high, so such a compound's gap is typically 0.8 to 1.5 eV too narrow, and can close."], "caution": "Some of these results are doubtful; see the notes after them.", "values": {"has_imaginary_modes": false, "highest_frequency_cm-1": 607, "optical_frequencies_at_gamma_cm-1": [92, 92, 97, 110, 111, 118, 164, 165, 168, 270, 274, 281, 282, 289, 370, 417, 420, 422, 433, 438, 445, 447, 450, 453, 453, 469, 470, 471, 500, 502, 505, 511, 517, 527, 577, 581, 587, 602, 607], "frequencies_at_zone_boundary_cm-1": {"q = (0, 1/2, 1/2)": [51, 51, 82, 85, 97, 101, 120, 122, 148, 173, 174, 182, 221, 224, 229, 276, 281, 341, 415, 436, 441, 442, 447, 452, 466, 475, 475, 483, 486, 491, 494, 494, 504, 517, 529, 533, 542, 543, 554, 578, 586, 607], "q = (1/2, 0, 1/2)": [53, 55, 84, 86, 94, 97, 117, 124, 145, 177, 182, 184, 219, 223, 233, 272, 277, 338, 404, 423, 433, 436, 437, 447, 454, 469, 470, 484, 484, 485, 489, 497, 512, 514, 538, 539, 549, 551, 567, 575, 585, 600], "q = (1/2, 1/2, 0)": [70, 70, 75, 75, 101, 101, 127, 127, 179, 179, 188, 188, 210, 210, 219, 219, 310, 310, 422, 422, 441, 441, 450, 450, 460, 460, 485, 485, 498, 498, 499, 499, 508, 508, 533, 533, 553, 553, 562, 562, 583, 583], "q = (0, 0, 1)": [72, 74, 74, 78, 97, 98, 126, 131, 183, 184, 185, 188, 208, 214, 216, 216, 298, 313, 405, 422, 422, 440, 457, 460, 467, 487, 488, 488, 488, 492, 494, 504, 515, 519, 523, 525, 543, 557, 557, 568, 577, 582]}, "dispersion_cm-1": {"(ζ, 0, 0)": {"ζ = 0": [0, 0, 0, 92, 92, 97, 110, 111, 118, 164, 165, 168, 270, 274, 281, 282, 289, 370, 417, 420, 423, 433, 438, 445, 447, 450, 453, 453, 469, 470, 471, 500, 502, 505, 511, 517, 527, 577, 581, 587, 602, 607], "ζ = 1/2*": [48, 62, 82, 82, 93, 98, 123, 129, 148, 161, 164, 193, 203, 240, 262, 264, 273, 323, 408, 419, 425, 433, 435, 446, 469, 473, 474, 477, 481, 489, 498, 501, 501, 502, 536, 539, 542, 563, 566, 572, 587, 592], "ζ = 1": [72, 74, 74, 78, 97, 98, 126, 131, 183, 184, 185, 188, 208, 214, 216, 216, 298, 313, 405, 422, 422, 440, 457, 460, 467, 487, 488, 488, 488, 492, 494, 504, 515, 519, 523, 525, 543, 557, 557, 568, 577, 582]}, "(0, ζ, 0)": {"ζ = 0": [0, 0, 0, 92, 92, 97, 110, 111, 118, 164, 165, 168, 270, 274, 281, 282, 289, 370, 417, 420, 423, 433, 438, 445, 447, 450, 453, 453, 469, 470, 471, 500, 502, 505, 511, 517, 527, 577, 581, 587, 602, 607], "ζ = 1/2*": [48, 61, 79, 81, 97, 100, 117, 131, 150, 163, 164, 186, 193, 245, 264, 266, 268, 331, 422, 436, 436, 441, 455, 456, 456, 473, 479, 481, 483, 490, 491, 499, 506, 513, 523, 532, 533, 538, 567, 576, 592, 595], "ζ = 1": [72, 74, 74, 78, 97, 98, 126, 131, 183, 184, 185, 188, 208, 214, 216, 216, 298, 313, 405, 422, 422, 440, 457, 460, 467, 487, 488, 488, 488, 492, 494, 504, 515, 519, 523, 525, 543, 557, 557, 568, 577, 582]}, "(0, 0, ζ)": {"ζ = 0": [0, 0, 0, 92, 92, 97, 110, 111, 118, 164, 165, 168, 270, 274, 281, 282, 289, 370, 417, 420, 423, 433, 438, 445, 447, 450, 453, 453, 469, 470, 471, 500, 502, 505, 511, 517, 527, 577, 581, 587, 602, 607], "ζ = 1/2*": [44, 47, 86, 89, 91, 94, 121, 122, 127, 165, 167, 178, 247, 253, 255, 258, 288, 340, 407, 425, 430, 436, 438, 462, 462, 466, 471, 472, 473, 486, 486, 499, 503, 511, 524, 530, 533, 570, 571, 580, 588, 599], "ζ = 1": [72, 74, 74, 78, 97, 98, 126, 131, 183, 184, 185, 188, 208, 214, 216, 216, 298, 313, 405, 422, 422, 440, 457, 460, 467, 487, 488, 488, 488, 492, 494, 504, 515, 519, 523, 525, 543, 557, 557, 568, 577, 582]}}, "density_of_states": {"bin_width_cm-1": 40, "percent_of_modes": [1, 6, 9, 6, 8, 4, 6, 2, 2, 0, 9, 14, 16, 9, 9, 1]}, "mean_frequency_cm-1": 355, "mean_frequency_by_element_cm-1": {"Ag": 99, "Pd": 250, "Rh": 254, "O": 471}, "debye_temperature_of_the_mean_frequency_K": 681, "widest_gap_cm-1": 34, "branch_groups": [{"branches": 6, "range_cm-1": [0, 102], "kinetic_energy_percent": {"Ag": 78}}, {"branches": 12, "range_cm-1": [110, 370], "kinetic_energy_percent": {"Pd": 37, "Rh": 37, "O": 15, "Ag": 11}}, {"branches": 24, "range_cm-1": [404, 607], "kinetic_energy_percent": {"O": 91}}], "zero_point_energy_meV_per_atom": 66.0, "vibrational_free_energy_meV_per_atom": {"50 K": 66, "100 K": 64, "200 K": 54, "298 K": 37, "600 K": -50, "1000 K": -221}, "vibrational_entropy_J_per_K_mol_atoms": {"50 K": 1.8, "100 K": 5.5, "200 K": 13.0, "298 K": 19.8, "600 K": 34.8, "1000 K": 47.0}, "isochoric_heat_capacity_J_per_K_mol_atoms": {"50 K": 3.4, "100 K": 7.5, "200 K": 14.8, "298 K": 19.0, "600 K": 23.2, "1000 K": 24.3}, "isochoric_specific_heat_at_298_K_J_per_g_K": 0.35, "mean_on_site_force_constant_N_per_m": {"Ag": 77, "Pd": 501, "Rh": 488, "O": 219}, "rms_displacement_along_one_axis_at_298_K_Å": {"Ag": 0.105, "Pd": 0.069, "Rh": 0.069, "O": 0.083}, "rms_displacement_along_one_axis_at_0_K_Å": {"Ag": 0.043, "Pd": 0.03, "Rh": 0.03, "O": 0.052}, "rms_displacement_by_axis_at_298_K_Å": {"Ag": {"a": 0.105, "b": 0.107, "c": 0.104}, "Pd": {"a": 0.067, "b": 0.074, "c": 0.065}, "Rh": {"a": 0.063, "b": 0.077, "c": 0.065}, "O": {"a": 0.08, "b": 0.089, "c": 0.08}}}, "structure": {"cell": {"a": 6.246, "b": 6.291, "c": 8.769}, "sites": [["Ag", "4e", 0, 0.25, 0.6283], ["Pd", "4a", 0, 0, 0], ["Rh", "4c", 0.25, 0.25, 0.25], ["O", "8h", 0, 0.0427, 0.2299], ["O", "8i", 0.2096, 0.25, 0.0187]], "relaxed_in": "r²SCAN", "starting_structure": "a calculated one from the Alexandria database"}, "ground_state": {"method": "r²SCAN", "program": "dft", "energy_above_hull_meV_per_atom": 43, "magnetic_order": "none"}, "notes_on_the_results": {"notes": ["With so small a gap the electrons are smeared by 0.15 eV, as a metal's are, which can put some of them across it.", "The band gap in r²SCAN is too small for Born charges, so the LO–TO splitting is left out near Γ, and the top of each band of modes may be too low. So may the highest frequency, and any gap between the bands may be too wide or not be real.", "The zone's boundary is listed only where a wave doubles the cell. The softest mode there has 46% of its kinetic energy on Ag, 25% on Rh, 15% on Pd and 13% on O, and moves the atoms mostly along a. Ag moves furthest."]}, "run_times": {"this_property": ["r²SCAN single point (14 atoms, 6×6×6 k-mesh): 19 s on 4 vCPUs (Intel Xeon).", "r²SCAN single point, 64 runs: from 12 s (14 atoms, 6×6×6 k-mesh) to 47 s (28 atoms, 108 k-points) on 16 vCPUs, summing to 29 min.", "phonopy, phonon spectrum and thermal properties from given force constants (14 atoms): 3 s on 4 vCPUs (AMD EPYC).", "phonopy, phonon density of states from given force constants (14 atoms): 2 s on 4 vCPUs (AMD EPYC).", "phonopy, phonon dispersion from given force constants (14 atoms): 2 s on 4 vCPUs (AMD EPYC).", "Together these used 7.9 vCPU-hours."]}}